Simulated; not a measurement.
{"material": "amorphous SiO₂/largely crystalline HfO₂ with an oxide layer of 50% Ca and 50% Y", "family": "dipole layers between amorphous silica and largely crystalline hafnia", "design": {"dopant": "Ca", "codopant": "Y", "share": 50}, "added_cations_1e14_per_cm2": {"Ca": 3.63, "Y": 3.63}, "method": "Learned potentials made this structure. NEP89 quenched the two films, and PET-MAD relaxed them, and then, with every mass set to 25 u, melted the middle of the stack at 5000 K, held it at 3200 K for 4.5 ps, cooled it to 1400 K in 9 ps and then to 100 K, and relaxed it. r²SCAN at 500 eV (PAW, Γ point, dipole correction) then relaxed it for up to 12 steps, towards 0.12 eV/Å. Atoms tagged 0 stayed where the potentials put them, and those tagged 2 moved as one body. The undoped stacks' and crystalline oxides' values were calculated beforehand in the DFT code, with the same PAW files. A threshold shift is the vacuum step of a blank, which is the same stack with a layer of HfO₂, less this stack's.", "check_against_measurements": "This method missed its check: for six elements, differences between mean shifts were 0.32 V off, where 0.25 was allowed and predicting no change gives 0.44. That supports a large change's direction, and not its size. The other quantities are unchecked. No measured shift was compared for Ca. Measured with Y alone, in other stacks: −0.14 V for 0.1 nm of its oxide, and −0.22 V for 0.7 nm (Zheng et al., IEEE Transactions on Electron Devices, 2022).", "limits": "There is no silicon channel, gate metal or fixed charge, and the layer was put at the interface by hand. The potentials have no explicit long-range electrostatics. PET-MAD's energies favour large dipoles more than r²SCAN's do, so it probably exaggerates differences between layers. The slab's free faces can set its gap. The melt's height is fixed by an assumed volume for each oxide, which the added thickness mostly repeats.", "note": "This is one small glass. Its step scatters from glass to glass by 0.6 to 1.2 V, depending on the layer, so only the mean of many is a prediction. A state's shares are as the DFT code divides it among the atoms, and another division would give other shares.", "zero_of_the_shifts": "The blank only adds HfO₂ to HfO₂, which should shift nothing, yet its vacuum step lies 0.26 ± 0.05 V from that of the stack with no layer, for an unknown cause. So the zero of these shifts is unsure by about that much, and those from the blank were mostly more negative than the measured ones.", "threshold_shift_of_all_cells_V": {"mean": -0.735, "standard_error": 0.08, "cells": 128, "mean_from_the_stack_with_no_layer": -0.47}, "r2SCAN": {"vacuum_step_hafnia_less_silica_eV": -0.257, "slab_gap_eV": 4.001, "highest_filled_state_shares": {"O": 0.95, "Si": 0.0, "Hf": 0.04, "Y": 0.0, "Ca": 0.01}, "lowest_empty_state_shares": {"O": 0.67, "Si": 0.27, "Hf": 0.02, "Y": 0.02, "Ca": 0.01}, "threshold_shift_V": -1.204, "largest_force_left_eV_per_angstrom": 0.089, "dopants": {"Ca": {"effective_coordination_number": 5.22, "oxygen_bond_angstrom": 2.347, "share_of_its_oxygens_on_Si": 0.26, "share_of_its_oxygens_on_Hf": 0.79}, "Y": {"effective_coordination_number": 5.16, "oxygen_bond_angstrom": 2.255, "share_of_its_oxygens_on_Si": 0.53, "share_of_its_oxygens_on_Hf": 0.53}}, "Si_O_Si_bridges": 42, "oxygens_on_one_Si": 11, "O_O_bonds": 0}, "structure_from_the_learned_potentials": {"cell_angstrom": [10.5, 10.5, 29.0], "elements": "O Si O O O O O O O O O O O Si Si Si O O Si Si O O O O Si Si O Si Si O Si O Si O O O O Si O Si Si O O O Si O O O O O Si O O O O O O O Si O Si O Si O O Si Si Si Si O O O Hf O O Hf Hf O O O O O O O O O O O O Hf O O O Hf O Hf O O O O O O Hf O Hf O O Hf Hf Hf O O Hf O O O Hf Hf O O O O Hf O Hf Hf O Hf O Hf O Hf O O Hf Hf O O O Hf O O O Hf Y Ca O O Ca O O O O Y O O O Ca Ca Y Y O", "tags": "011001110001000011001101111100011001001110000010100101100001111000110011111211222221112122211112112122211122112122221122112121221122211222111212111111111111111111", "positions_angstrom": [[9.02, 7.674, 6.194], [8.774, 5.017, 13.889], [0.482, 7.618, 10.371], [6.569, 7.898, 8.804], [5.704, 0.952, 7.846], [3.047, 7.089, 11.097], [9.491, 5.873, 15.066], [2.572, 1.813, 9.716], [7.184, 9.766, 6.256], [5.627, 4.313, 5.628], [6.888, 3.154, 7.513], [1.939, 1.227, 12.17], [9.786, 10.264, 6.154], [10.114, 6.482, 6.532], [3.222, 9.884, 6.474], [6.782, 3.162, 5.885], [9.721, 8.476, 17.267], [10.412, 9.872, 11.672], [4.653, 4.762, 6.894], [9.652, 3.538, 6.169], [5.916, 6.063, 10.682], [9.962, 4.618, 12.854], [3.261, 10.345, 8.026], [5.64, 2.618, 9.87], [6.269, 5.336, 12.113], [1.998, 7.403, 10.012], [2.098, 9.793, 10.306], [9.928, 8.277, 11.468], [9.175, 4.836, 8.791], [6.327, 1.685, 5.394], [5.993, 0.391, 6.322], [6.776, 9.991, 10.311], [1.501, 10.145, 11.854], [0.166, 2.249, 6.027], [3.303, 5.57, 6.469], [9.629, 2.227, 11.789], [5.41, 5.811, 7.86], [2.508, 6.942, 6.886], [5.283, 2.97, 14.158], [5.355, 2.59, 11.433], [7.671, 8.886, 9.511], [2.224, 7.022, 8.479], [3.272, 8.268, 6.394], [9.987, 6.098, 8.124], [8.67, 9.215, 6.685], [1.891, 0.118, 5.853], [8.52, 8.168, 10.689], [4.352, 3.371, 7.73], [5.355, 1.062, 11.914], [10.084, 5.055, 5.722], [0.534, 0.724, 6.556], [9.722, 4.455, 10.227], [1.067, 7.062, 6.175], [2.143, 9.323, 13.028], [6.382, 3.725, 11.92], [8.748, 9.251, 8.306], [8.274, 3.358, 5.313], [9.363, 3.619, 7.752], [5.638, 2.512, 8.319], [3.785, 3.014, 11.77], [6.233, 10.142, 11.862], [4.944, 5.506, 13.164], [10.194, 3.667, 11.558], [4.597, 10.316, 5.754], [0.81, 0.624, 8.186], [6.348, 6.304, 9.06], [2.367, 2.486, 11.161], [4.718, 4.482, 14.46], [2.168, 0.381, 9.076], [7.698, 5.417, 9.055], [7.381, 10.341, 12.942], [1.346, 3.674, 11.325], [3.878, 4.115, 17.191], [1.984, 7.313, 15.371], [7.51, 8.644, 20.003], [2.041, 0.814, 23.254], [2.046, 9.727, 19.454], [0.234, 8.804, 19.955], [3.79, 7.212, 23.686], [3.79, 10.019, 23.627], [7.289, 10.021, 23.635], [7.292, 1.963, 23.685], [3.791, 4.77, 23.632], [8.365, 9.022, 15.138], [7.268, 3.722, 20.043], [3.077, 5.908, 17.53], [9.031, 4.817, 21.678], [5.179, 7.377, 18.345], [9.04, 7.538, 21.871], [9.04, 0.816, 23.257], [5.539, 10.065, 21.673], [4.418, 0.311, 15.014], [7.33, 0.979, 15.544], [5.649, 9.215, 18.97], [0.075, 3.52, 20.011], [2.041, 6.064, 23.259], [5.26, 9.006, 12.522], [5.093, 9.422, 16.971], [9.03, 10.065, 21.673], [4.563, 3.9, 19.115], [7.289, 4.772, 23.64], [5.54, 4.816, 21.678], [5.542, 0.815, 23.258], [4.97, 2.313, 16.945], [6.756, 2.841, 15.773], [7.194, 1.206, 20.143], [3.79, 1.96, 23.685], [0.292, 3.401, 22.159], [0.701, 1.895, 17.236], [9.473, 7.434, 18.881], [2.038, 4.812, 21.676], [9.993, 3.519, 17.226], [3.793, 8.65, 22.156], [2.042, 2.286, 21.867], [5.541, 7.537, 21.873], [2.038, 10.061, 21.672], [3.724, 7.666, 16.746], [9.031, 4.162, 18.896], [0.288, 10.02, 23.624], [0.292, 7.212, 23.685], [3.756, 8.894, 20.05], [2.604, 9.178, 17.569], [0.291, 8.649, 22.155], [4.75, 7.697, 15.027], [7.291, 3.406, 22.162], [8.559, 0.018, 19.699], [7.292, 7.214, 23.687], [3.792, 3.401, 22.158], [0.16, 5.941, 18.532], [6.009, 2.376, 19.008], [0.292, 1.961, 23.684], [9.039, 6.066, 23.262], [5.543, 2.288, 21.873], [9.817, 0.74, 18.328], [8.769, 10.303, 16.582], [5.542, 6.065, 23.263], [9.041, 2.289, 21.871], [0.29, 4.77, 23.63], [10.171, 0.932, 15.691], [3.783, 0.507, 17.035], [7.387, 3.066, 17.663], [2.041, 7.535, 21.869], [2.08, 0.972, 18.566], [7.29, 8.655, 22.159], [3.545, 7.686, 13.243], [1.824, 4.829, 19.444], [7.394, 10.103, 18.049], [2.059, 3.512, 17.535], [8.93, 1.292, 13.62], [10.024, 7.587, 12.866], [8.105, 5.996, 18.803], [8.126, 3.638, 14.518], [3.186, 4.198, 14.934], [10.302, 7.881, 14.941], [7.568, 5.769, 12.987], [2.285, 1.462, 15.937], [4.811, 0.647, 18.879], [0.96, 5.234, 16.34], [6.047, 5.777, 19.678], [3.331, 1.784, 14.107], [6.17, 9.451, 14.752], [5.502, 4.792, 15.865]]}, "structure_after_r2SCAN": {"cell_angstrom": [10.5, 10.5, 29.0], "elements": "O Si O O O O O O O O O O O Si Si Si O O Si Si O O O O Si Si O Si Si O Si O Si O O O O Si O Si Si O O O Si O O O O O Si O O O O O O O Si O Si O Si O O Si Si Si Si O O O Hf O O Hf Hf O O O O O O O O O O O O Hf O O O Hf O Hf O O O O O O Hf O Hf O O Hf Hf Hf O O Hf O O O Hf Hf O O O O Hf O Hf Hf O Hf O Hf O Hf O O Hf Hf O O O Hf O O O Hf Y Ca O O Ca O O O O Y O O O Ca Ca Y Y O", "tags": "011001110001000011001101111100011001001110000010100101100001111000110011111211222221112122211112112122211122112122221122112121221122211222111212111111111111111111", "positions_angstrom": [[9.02, 7.674, 6.194], [8.941, 5.059, 13.794], [0.433, 7.774, 10.197], [6.569, 7.898, 8.804], [5.704, 0.952, 7.846], [2.918, 7.033, 11.14], [9.688, 5.919, 14.945], [2.63, 1.817, 9.669], [7.184, 9.766, 6.256], [5.627, 4.313, 5.628], [6.888, 3.154, 7.513], [2.006, 1.27, 12.126], [9.786, 10.264, 6.154], [10.114, 6.482, 6.532], [3.222, 9.884, 6.474], [6.782, 3.162, 5.885], [10.025, 8.423, 16.986], [10.461, 9.9, 11.732], [4.653, 4.762, 6.894], [9.652, 3.538, 6.169], [5.932, 6.083, 10.665], [10.129, 4.602, 12.789], [3.261, 10.345, 8.026], [5.667, 2.606, 9.861], [6.386, 5.341, 12.061], [1.94, 7.372, 10.005], [2.125, 9.835, 10.325], [9.948, 8.323, 11.407], [9.175, 4.836, 8.791], [6.327, 1.685, 5.394], [5.993, 0.391, 6.322], [6.731, 10.057, 10.195], [1.565, 10.181, 11.868], [0.166, 2.249, 6.027], [3.303, 5.57, 6.469], [9.778, 2.205, 11.679], [5.41, 5.811, 7.86], [2.508, 6.942, 6.886], [5.443, 2.913, 13.991], [5.422, 2.623, 11.433], [7.651, 8.917, 9.493], [2.224, 7.022, 8.479], [3.272, 8.268, 6.394], [9.987, 6.098, 8.124], [8.67, 9.215, 6.685], [1.891, 0.118, 5.853], [8.493, 8.271, 10.716], [4.352, 3.371, 7.73], [5.333, 1.078, 11.885], [10.084, 5.055, 5.722], [0.534, 0.724, 6.556], [9.739, 4.485, 10.216], [1.067, 7.062, 6.175], [2.218, 9.383, 13.056], [6.517, 3.737, 11.82], [8.748, 9.251, 8.306], [8.274, 3.358, 5.313], [9.363, 3.619, 7.752], [5.638, 2.512, 8.319], [3.851, 3.067, 11.721], [6.217, 10.164, 11.759], [5.068, 5.468, 13.093], [10.3, 3.665, 11.488], [4.597, 10.316, 5.754], [0.81, 0.624, 8.186], [6.348, 6.304, 9.06], [2.446, 2.517, 11.105], [4.862, 4.408, 14.352], [2.168, 0.381, 9.076], [7.698, 5.417, 9.055], [7.431, 10.364, 12.762], [1.433, 3.717, 11.181], [4.158, 4.024, 17.085], [2.299, 7.202, 15.077], [7.881, 8.556, 19.783], [2.399, 0.71, 23.03], [2.382, 9.623, 19.257], [0.563, 8.697, 19.709], [4.148, 7.108, 23.461], [4.148, 9.915, 23.402], [7.647, 9.917, 23.41], [7.65, 1.859, 23.46], [4.149, 4.666, 23.407], [8.763, 9.135, 14.809], [7.627, 3.643, 19.826], [3.4, 5.849, 17.391], [9.388, 4.713, 21.454], [5.561, 7.309, 18.176], [9.397, 7.434, 21.646], [9.398, 0.712, 23.032], [5.897, 9.961, 21.448], [4.711, 0.219, 14.88], [7.621, 0.936, 15.372], [6.022, 9.161, 18.828], [0.413, 3.439, 19.758], [2.399, 5.96, 23.034], [5.303, 8.998, 12.399], [5.449, 9.351, 16.832], [9.387, 9.961, 21.448], [4.882, 3.81, 18.981], [7.646, 4.668, 23.415], [5.897, 4.712, 21.453], [5.9, 0.711, 23.034], [5.258, 2.245, 16.807], [6.992, 2.775, 15.599], [7.553, 1.118, 19.934], [4.148, 1.856, 23.46], [0.649, 3.297, 21.934], [1.026, 1.851, 17.09], [9.768, 7.381, 18.61], [2.396, 4.708, 21.452], [10.304, 3.461, 16.991], [4.15, 8.546, 21.931], [2.399, 2.182, 21.642], [5.899, 7.433, 21.648], [2.396, 9.957, 21.447], [4.142, 7.583, 16.644], [9.362, 4.112, 18.662], [0.646, 9.916, 23.4], [0.649, 7.108, 23.46], [4.099, 8.789, 19.824], [2.94, 9.068, 17.36], [0.649, 8.545, 21.93], [5.053, 7.636, 14.881], [7.648, 3.302, 21.937], [8.923, -0.058, 19.498], [7.65, 7.11, 23.462], [4.149, 3.297, 21.934], [0.458, 5.894, 18.275], [6.349, 2.305, 18.839], [0.65, 1.857, 23.459], [9.397, 5.962, 23.037], [5.901, 2.184, 21.648], [10.182, 0.664, 18.137], [9.108, 10.299, 16.368], [5.9, 5.961, 23.038], [9.399, 2.185, 21.646], [0.647, 4.666, 23.405], [10.499, 0.943, 15.504], [4.108, 0.423, 16.894], [7.688, 3.004, 17.454], [2.398, 7.431, 21.644], [2.45, 0.867, 18.398], [7.648, 8.551, 21.934], [3.62, 7.648, 13.248], [2.123, 4.86, 19.263], [7.766, 10.018, 17.846], [2.344, 3.461, 17.43], [9.171, 1.048, 13.422], [10.17, 7.492, 12.702], [8.415, 5.932, 18.573], [8.281, 3.695, 14.407], [3.348, 4.121, 14.848], [10.623, 7.875, 14.747], [7.718, 5.787, 12.875], [2.6, 1.383, 15.817], [5.179, 0.569, 18.711], [1.283, 5.144, 16.096], [6.389, 5.686, 19.488], [3.557, 1.629, 13.958], [6.448, 9.38, 14.602], [5.696, 4.722, 15.724]]}, "run_times": ["melt and quench of 2 cells with the learned potential PET-MAD, 64 runs (162 atoms): 2,284 to 5,014 s each on 4 vCPUs (AMD EPYC, Intel Xeon).", "r²SCAN relaxation, 128 runs (162 atoms): 101 to 951 s each on 16 vCPUs (AMD EPYC, Intel Xeon).", "HSE06 single point, 4 runs (162 atoms): 421 to 576 s each on 16 vCPUs (AMD EPYC)."]}